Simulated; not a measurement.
{"formula": "C16H14F3NO3", "space_group": "P-1", "property": "electric field gradients and quadrupole couplings", "method": {"name": "r²SCAN+rVV10", "program": "dft", "known_error": "In our tests on 74 crystals, 83 quadrupole couplings of various elements lay typically 10% from the measured ones, and within 25% four times in five, though small ones can be far off."}, "notes": ["The gradients are for atoms at rest. Vzz is the tensor's principal value of largest size. A coupling is the size of eQVzz/h, for the isotope's tabulated quadrupole moment Q (Stone, IAEA, INDC(NDS)-0833, 2021). A site's number counts its element's sites in the structure's order.", "Our tests had no ²H, and no ¹⁴N in a molecule. Where water or a CH₃, NH₃ or NH₄ group turns, a measured coupling is an average, and can be far smaller.", "The remaining notes are on the crystal's structure and ground state.", "In a crystal of molecules, the gap in r²SCAN+rVV10 was typically 35 to 45% narrower than by G₀W₀ in our tests."], "caution": "Some of these results are doubtful; see the notes after them.", "values": {"sites": {"C1": {"Vzz_1e21_V_per_m2": 1.8, "asymmetry": 0.31}, "C2": {"Vzz_1e21_V_per_m2": -2.36, "asymmetry": 0.29}, "C3": {"Vzz_1e21_V_per_m2": 3.41, "asymmetry": 0.67}, "C4": {"Vzz_1e21_V_per_m2": 2.09, "asymmetry": 0.26}, "C5": {"Vzz_1e21_V_per_m2": 2.69, "asymmetry": 0.01}, "C6": {"Vzz_1e21_V_per_m2": 2.48, "asymmetry": 0.41}, "C7": {"Vzz_1e21_V_per_m2": 1.34, "asymmetry": 0.45}, "C8": {"Vzz_1e21_V_per_m2": -3.92, "asymmetry": 0.98}, "C9": {"Vzz_1e21_V_per_m2": 2.79, "asymmetry": 0.1}, "C10": {"Vzz_1e21_V_per_m2": 3.97, "asymmetry": 0.3}, "C11": {"Vzz_1e21_V_per_m2": -3.26, "asymmetry": 0.91}, "C12": {"Vzz_1e21_V_per_m2": 2.27, "asymmetry": 0.2}, "C13": {"Vzz_1e21_V_per_m2": -1.48, "asymmetry": 0.17}, "C14": {"Vzz_1e21_V_per_m2": 0.85, "asymmetry": 0.77}, "C15": {"Vzz_1e21_V_per_m2": 1.34, "asymmetry": 0.66}, "C16": {"Vzz_1e21_V_per_m2": 0.91, "asymmetry": 0.21}, "H1": {"Vzz_1e21_V_per_m2": 2.92, "asymmetry": 0.08, "isotope": "2H", "quadrupole_coupling_size_MHz": 0.202, "highest_NQR_line_MHz": 0.155}, "H2": {"Vzz_1e21_V_per_m2": 2.97, "asymmetry": 0.07, "isotope": "2H", "quadrupole_coupling_size_MHz": 0.205, "highest_NQR_line_MHz": 0.157}, "H3": {"Vzz_1e21_V_per_m2": 2.66, "asymmetry": 0.05, "isotope": "2H", "quadrupole_coupling_size_MHz": 0.184, "highest_NQR_line_MHz": 0.14}, "H4": {"Vzz_1e21_V_per_m2": 3.03, "asymmetry": 0.07, "isotope": "2H", "quadrupole_coupling_size_MHz": 0.209, "highest_NQR_line_MHz": 0.161}, "H5": {"Vzz_1e21_V_per_m2": 2.93, "asymmetry": 0.06, "isotope": "2H", "quadrupole_coupling_size_MHz": 0.202, "highest_NQR_line_MHz": 0.155}, "H6": {"Vzz_1e21_V_per_m2": 2.74, "asymmetry": 0.02, "isotope": "2H", "quadrupole_coupling_size_MHz": 0.189, "highest_NQR_line_MHz": 0.143}, "H7": {"Vzz_1e21_V_per_m2": 2.7, "asymmetry": 0.05, "isotope": "2H", "quadrupole_coupling_size_MHz": 0.187, "highest_NQR_line_MHz": 0.142}, "H8": {"Vzz_1e21_V_per_m2": 2.8, "asymmetry": 0.03, "isotope": "2H", "quadrupole_coupling_size_MHz": 0.194, "highest_NQR_line_MHz": 0.147}, "H9": {"Vzz_1e21_V_per_m2": 2.73, "asymmetry": 0.03, "isotope": "2H", "quadrupole_coupling_size_MHz": 0.189, "highest_NQR_line_MHz": 0.143}, "H10": {"Vzz_1e21_V_per_m2": 2.84, "asymmetry": 0.07, "isotope": "2H", "quadrupole_coupling_size_MHz": 0.196, "highest_NQR_line_MHz": 0.151}, "H11": {"Vzz_1e21_V_per_m2": 2.78, "asymmetry": 0.03, "isotope": "2H", "quadrupole_coupling_size_MHz": 0.192, "highest_NQR_line_MHz": 0.145}, "H12": {"Vzz_1e21_V_per_m2": 2.82, "asymmetry": 0.05, "isotope": "2H", "quadrupole_coupling_size_MHz": 0.195, "highest_NQR_line_MHz": 0.149}, "H13": {"Vzz_1e21_V_per_m2": 2.7, "asymmetry": 0.01, "isotope": "2H", "quadrupole_coupling_size_MHz": 0.187, "highest_NQR_line_MHz": 0.141}, "H14": {"Vzz_1e21_V_per_m2": 2.67, "asymmetry": 0.03, "isotope": "2H", "quadrupole_coupling_size_MHz": 0.185, "highest_NQR_line_MHz": 0.14}, "O1": {"Vzz_1e21_V_per_m2": -23.4, "asymmetry": 0.86, "isotope": "17O", "quadrupole_coupling_size_MHz": 14.5, "highest_NQR_line_MHz": 3.92}, "O2": {"Vzz_1e21_V_per_m2": 13.4, "asymmetry": 0.15, "isotope": "17O", "quadrupole_coupling_size_MHz": 8.27, "highest_NQR_line_MHz": 2.47}, "O3": {"Vzz_1e21_V_per_m2": 18.3, "asymmetry": 0.79, "isotope": "17O", "quadrupole_coupling_size_MHz": 11.3, "highest_NQR_line_MHz": 3.1}, "N": {"Vzz_1e21_V_per_m2": -13.5, "asymmetry": 0.66, "Vzz_axis": "at 78° to its shortest bond (to O)", "isotope": "14N", "quadrupole_coupling_size_MHz": 6.67, "highest_NQR_line_MHz": 6.11}, "F1": {"Vzz_1e21_V_per_m2": 27.5, "asymmetry": 0.04}, "F2": {"Vzz_1e21_V_per_m2": 27.7, "asymmetry": 0.03}, "F3": {"Vzz_1e21_V_per_m2": 28.0, "asymmetry": 0.03}}}, "structure": {"cell": {"a": 5.372, "b": 10.62, "c": 13.044, "alpha": 110.55, "beta": 100.18, "gamma": 92.35}, "sites": [["C", "2i", -0.0123, 0.2024, 0.3336], ["C", "2i", 0.0058, 0.6501, 0.2683], ["C", "2i", 0.0065, 0.1835, 0.4325], ["C", "2i", 0.0171, 0.2735, 0.8867], ["C", "2i", 0.1009, 0.2736, 0.7919], ["C", "2i", 0.1101, 0.7612, 0.4683], ["C", "2i", 0.1571, 0.1189, 0.2747], ["C", "2i", 0.1766, 0.6486, 0.0814], ["C", "2i", 0.1955, 0.5683, 0.2331], ["C", "2i", 0.2237, 0.5323, 0.4111], ["C", "2i", 0.2681, 0.0538, 0.3409], ["C", "2i", 0.2801, 0.5687, 0.1384], ["C", "2i", 0.3049, 0.7525, 0.9625], ["C", "2i", 0.3058, 0.4858, 0.2994], ["C", "2i", 0.3322, 0.6779, 0.4857], ["C", "2i", 0.4619, 0.9578, 0.3289], ["H", "2i", 0.1001, 0.2131, 0.9325], ["H", "2i", 0.1298, 0.7306, 0.6934], ["H", "2i", 0.165, 0.844, 0.4426], ["H", "2i", 0.1948, 0.1086, 0.1938], ["H", "2i", 0.2499, 0.2134, 0.7634], ["H", "2i", 0.2378, 0.3787, 0.2533], ["H", "2i", 0.2533, 0.4606, 0.4535], ["H", "2i", 0.3881, 0.6892, 0.5732], ["H", "2i", 0.3772, 0.8528, 0.3014], ["H", "2i", 0.4313, 0.5098, 0.11], ["H", "2i", 0.4029, 0.0206, 0.5924], ["H", "2i", 0.4333, 0.0334, 0.7329], ["H", "2i", 0.4985, 0.7094, 0.4597], ["H", "2i", 0.5132, 0.4959, 0.3117], ["O", "2i", 0.0497, 0.462, 0.6112], ["O", "2i", 0.1755, 0.0912, 0.4371], ["O", "2i", 0.2776, 0.6411, 0.9873], ["N", "2i", 0.0771, 0.3374, 0.6298], ["F", "2i", 0.0826, 0.7865, 0.9191], ["F", "2i", 0.4179, 0.862, 0.0513], ["F", "2i", 0.4492, 0.7279, 0.8858]], "relaxed_in": "r²SCAN+rVV10", "starting_structure": "a measured one from the Crystallography Open Database"}, "ground_state": {"method": "r²SCAN+rVV10", "program": "dft", "energy_above_hull_meV_per_atom": 324, "magnetic_order": "none"}, "notes_on_the_results": {"notes": ["By Löwdin's projections, N's p orbital along the axis of Vzz holds 1.65 electrons, and the two across it 1.01 each on average. These counts move charge from anions to cations, so they compare only between sites with like neighbours, and to about 0.03 electron. In our tests such counts followed large changes of a gradient, but not always those of about 10%.", "Where the asymmetry is near 1, Vzz's sign and axis say little.", "The remaining notes are on the crystal's structure and ground state.", "Its volume ends 5% smaller than in the measured structure from which it began. The calculation leaves out thermal and zero-point expansion."]}, "run_times": {"this_property": ["r²SCAN+rVV10 single point with electric field gradients (74 atoms, 63 k-points): 19 s on 16 vCPUs (AMD EPYC).", "r²SCAN+rVV10 single point (74 atoms, 63 k-points): 28 s on 16 vCPUs (AMD EPYC).", "Together these used 13 vCPU-minutes."]}}